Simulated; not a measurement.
{"guest": "O", "face": "Ti(0001)", "about": "O in place of Ti, from the face inwards. That bears on whether it gathers at the face of a growing film of Ti, or is buried in it.", "method": "Plane-wave PAW DFT in VASP 6.6.1, with its usual datasets at 450 eV. rev-vdW-DF2 made the structures, from the proposals of the learned potential PET-MAD. RPBE, BEEF-vdW and r²SCAN+rVV10 are single points on those, with all lengths scaled to each one's own lattice. The face is an ideal one, in a small cell with no other defect, and energies are electronic unless they say otherwise. The slab is Ti42, 11.5 Å thick with its lowest 14 atoms held, in a cell of 0.51 nm² by 25 Å. Its k-mesh is 3×3 for structures and 5×5 for energies, which are extrapolated from a Gaussian smearing of 0.2 eV, and have a dipole correction. The slab's runs have no spin, and each state was tested for a magnet from one start in rev-vdW-DF2. Against rev-vdW-DF2's, lengths are +1.8% in RPBE, +0.7% in BEEF-vdW, +0.6% in r²SCAN+rVV10. The guest is counted from H2O less H2, in the gas, and the atom that it replaces from solid Ti.", "search": "One Ti atom was replaced in each of 3 of its planes. At each site, PET-MAD relaxed 32 starts up to 1.5 Å off the site, and DFT the lowest one or two that stayed within 2.4 Å of it and left the other atoms on theirs. Any structure in which whole planes of the film had slid was set aside, even if lower, since these values are for the unfaulted film. The guest may be lower between the atoms, on top of the face, or where a neighbour has filled the site, none of which is sought here, and nor is any barrier.", "known_errors": ["Our check against measurements, mostly quoted ones, had only lone atoms in pure metals, with no halogen and only two on a lattice site. It added the interstitials' zero-point energies. For the deepest H's energy against the enthalpy of solution in the bulk, in 14 cases (H), rev-vdW-DF2 was off by a mean 0.11 eV (24% of their mean size), and by 21% in the changes between them, which met our mark. The first figure is 42% in RPBE, 52% in BEEF-vdW and 23% in r²SCAN+rVV10. For the face's state against the deepest, beside the enthalpy of segregation, in 15 cases (C, S, Si and H), rev-vdW-DF2 was off by a mean 0.29 eV (23% of their mean size), and by 56% in the changes between them, which missed our mark. The first figure is 25% in RPBE, 25% in BEEF-vdW and 30% in r²SCAN+rVV10. Those on a lattice site were off by 0.70 eV (50%) and 0.75 eV (79%), against measurements that we had marked beforehand as weak.", "In random samples, the differences between a case's states and tops moved by a mean 0.01 eV (1% of their mean size) and at most 0.10 eV, in 174 cases, with two more k-points each way in rev-vdW-DF2. Lone atoms' formation energies then moved by a mean 0.01 eV (1% of their mean size) and at most 0.14 eV, in 171 cases. The Bader charges' grid wasn't tested.", "Our DFT code, a second code with its own datasets, differed on the energies between states and tops by a mean 0.02 eV (1% of their mean size) and at most 0.14 eV, in 122 cases, and in r²SCAN+rVV10 by a mean 0.02 eV (1% of their mean size) and at most 0.15 eV, in 122 cases. It didn't repeat the formation energies.", "On lattice sites, a larger slab moved those differences in rev-vdW-DF2 by a mean 0.11 eV (13% of their mean size) and at most 0.53 eV, in 18 cases, and the formation energies by a mean 0.09 eV (5% of their mean size) and at most 0.59 eV, in 20 cases.", "Between the atoms, a larger slab moved those differences in rev-vdW-DF2 by a mean 0.08 eV (4% of their mean size) and at most 0.37 eV, in 9 cases, and the formation energies by a mean 0.05 eV (4% of their mean size) and at most 0.20 eV, in 9 cases.", "With three times the starts, on the same potential, 1 of 119 states and 1 of 15 tops were new or over 0.05 eV lower."], "sites": [{"site_under_the_outermost_atoms_Å": 0.0, "the_guest_lies": "beside or over the vacancy, rather than in it", "formation_energy_eV": {"rev-vdW-DF2": -2.43, "RPBE": -1.85, "BEEF-vdW": -2.18, "r²SCAN+rVV10": -2.68, "range": "0.83 eV, 36% of their mean size", "signs": "agree"}, "energy_over_that_at_4.5_Å_eV": {"rev-vdW-DF2": -1.0, "RPBE": -1.05, "BEEF-vdW": -1.14, "r²SCAN+rVV10": -1.27, "range": "0.27 eV, 24% of their mean size", "signs": "agree"}, "in_rev-vdW-DF2": {"move_off_the_site_Å": 1.91, "height_over_the_clean_face's_outermost_atoms_Å": -0.95, "nearest_neighbours_Å": {"Ti": [2.02, 2.03, 2.03, 2.03, 2.1]}, "bader_charge_e": -1.37, "largest_move_of_a_film_atom_Å": 0.19, "it_and_its_neighbours_Å": "O 0.00 0.00 -0.95; Ti -1.66 0.28 -2.08; Ti 1.72 -0.22 0.10; Ti 0.55 -1.60 -2.07; Ti -0.42 1.75 -0.01; Ti 1.13 1.23 -2.23"}}, {"site_under_the_outermost_atoms_Å": 2.2, "the_guest_lies": "beside or over the vacancy, rather than in it", "formation_energy_eV": {"rev-vdW-DF2": -1.36, "RPBE": -0.6, "BEEF-vdW": -0.93, "r²SCAN+rVV10": -1.33, "range": "0.76 eV, 72% of their mean size", "signs": "agree"}, "energy_over_that_at_4.5_Å_eV": {"rev-vdW-DF2": 0.07, "RPBE": 0.2, "BEEF-vdW": 0.1, "r²SCAN+rVV10": 0.08, "range": "0.13 eV, 116% of their mean size", "signs": "agree"}, "in_rev-vdW-DF2": {"move_off_the_site_Å": 1.24, "height_over_the_clean_face's_outermost_atoms_Å": -1.31, "nearest_neighbours_Å": {"Ti": [2.01, 2.02, 2.02, 2.03, 2.05]}, "bader_charge_e": -1.38, "largest_move_of_a_film_atom_Å": 0.78, "it_and_its_neighbours_Å": "O 0.00 0.00 -1.31; Ti 0.16 -1.91 -0.68; Ti 0.58 0.70 0.49; Ti -0.25 1.84 -2.12; Ti -1.90 -0.14 -0.61; Ti 1.89 0.03 -2.10"}}, {"site_under_the_outermost_atoms_Å": 4.5, "the_guest_lies": "beside or over the vacancy, rather than in it", "formation_energy_eV": {"rev-vdW-DF2": -1.43, "RPBE": -0.8, "BEEF-vdW": -1.04, "r²SCAN+rVV10": -1.41, "range": "0.63 eV, 54% of their mean size", "signs": "agree"}, "in_rev-vdW-DF2": {"move_off_the_site_Å": 2.04, "height_over_the_clean_face's_outermost_atoms_Å": -3.37, "nearest_neighbours_Å": {"Ti": [2.04, 2.04, 2.04, 2.04, 2.05]}, "bader_charge_e": -1.38, "largest_move_of_a_film_atom_Å": 0.18, "it_and_its_neighbours_Å": "O 0.00 0.00 -3.37; Ti 0.44 -1.66 -2.28; Ti -1.71 0.22 -2.29; Ti -0.53 1.55 -4.59; Ti 1.60 -0.36 -4.59; Ti 1.07 1.21 -2.11"}}], "doubts": ["Some of these results are doubtful; see the notes after them."], "notes_on_the_results": {"doubts": ["The clean slab is 0.02 eV lower with spin in rev-vdW-DF2, with a moment of 5.1 μB. Every method's energy includes that gain, and the structure wasn't relaxed with it.", "The state at 0.0 Å isn't the lowest that was found. A structure with the guest over 2.4 Å from the site lies 0.18 eV lower, in rev-vdW-DF2 on the structures' mesh, and such structures weren't sought for themselves.", "The state at 2.2 Å has a whole plane of the film shifted sideways by 0.3 Å, so its energy may depend on the slab's size.", "The state at 2.2 Å isn't the lowest that was found. A structure with one of the film's atoms moved by over 1.5 Å lies 1.53 eV lower, in rev-vdW-DF2 on the structures' mesh, and such structures weren't sought for themselves."]}, "run_times": ["rev-vdW-DF2 single points on a crystal at several volumes in VASP (2 atoms): 539 s on 16 vCPUs (AMD EPYC).", "RPBE single points on a crystal at several volumes in VASP (2 atoms): 63 s on 16 vCPUs (AMD EPYC).", "BEEF-vdW single points on a crystal at several volumes in VASP (2 atoms): 542 s on 16 vCPUs (AMD EPYC).", "r²SCAN+rVV10 single points on a crystal at several volumes in VASP (2 atoms): 160 s on 16 vCPUs (AMD EPYC).", "a search with the learned potential PET-MAD, 4 runs (42 atoms): 29 to 45 s each on 16 vCPUs (AMD EPYC, Intel Xeon).", "rev-vdW-DF2 relaxation of a slab in VASP, with the learned potential PET-MAD choosing the steps, 10 runs (42 atoms): 1,101 to 6,381 s each on 16 vCPUs (AMD EPYC, Intel Xeon).", "rev-vdW-DF2 single point on a slab in VASP, with Bader's charges by critic2, 5 runs (42 atoms): 989 to 3,262 s each on 16 vCPUs (AMD EPYC).", "RPBE, BEEF-vdW and r²SCAN+rVV10 single points on a slab in VASP, 4 runs (42 atoms): 4,507 to 7,833 s each on 16 vCPUs (AMD EPYC, Intel Xeon).", "rev-vdW-DF2 test for spin in VASP, 4 runs (42 atoms): 7,306 to 14,706 s each on 16 vCPUs (AMD EPYC).", "rev-vdW-DF2 relaxation of a molecule, and its single points in four functionals, in VASP, 2 runs (2 to 3 atoms): 132 to 209 s each on 16 vCPUs (AMD EPYC)."]}